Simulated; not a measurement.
{"material": "amorphous Si₇₂H₁₀C₉N₉ at 2.497 g/cm³", "family": "covalent amorphous films", "design": {"base": "Si", "second": "N", "second_percent": 9, "third": "C", "third_percent": 9, "fourth": "H", "fourth_percent": 10, "packing": 104}, "nominal_atomic_percent": {"C": 9.0, "H": 10.0, "N": 9.0, "Si": 72.0}, "method": "One cell of this glass, which learned potentials quenched from the melt and DFT then relaxed. One cell's values scatter about the glass's. Springs hindered gas molecules from forming while it was hot, and where there is Si they also hinder any O from bonding to C or H. The density is an input. So fast a quench leaves far more dangling bonds than a real film has, and the composition may really crystallise or unmix. VASP then calculated the cells in r²SCAN+rVV10 at one k-point, without spin. A cell counts as relaxed if no force is over 0.15 eV/Å. A learned potential proposes how the ions follow a strain or a field, and directions in which it slides are pinned. That can leave one cell's modulus a fifth too high. The moduli are Voigt's averages, an upper bound. Neighbours are counted within 0.4 Å of the sum of their covalent radii but not across four-membered rings, and their means are over the atoms other than hydrogen. The mean bond length averages each kind of bond's median, and leaves out bonds to hydrogen. The formation energy is from the elements' crystals and molecules, whose runs had their own cutoff and k-meshes, with no correction. The electrons' responses are plain r²SCAN's. The spectrum is of independent electrons on a finer mesh, with the empty bands raised by HSE06's shift. The index is at 633 nm, from ε∞ in a finite field, with that spectrum's dispersion. A defect's absorption can pull a cell's index below √ε∞.", "check_against_measurements": {"summary": "Against measurements on deposited films, at their measured densities, this method's mean error, and its root-mean-square error in a change, were: Young's modulus 15% high and 31% (9 cases, and 4 with no value); index 31% high and 76% (10 cases, and 7 with no value); dielectric constant κ 4% low and 23% (13 cases, and 1 with no value). Over amorphous materials of all sorts, they were 1% high and 2% for 50 bond lengths, and 1% high and 13% for 53 coordination numbers. The index did no better than predicting no change. No formation energy or thermal conductivity was compared.", "properties": {"Young's modulus": {"bar": "missed, with an error in a change of 31%, against a bar of 22% and 143% for predicting no change", "least_change_taken_as_resolved": "37%"}, "dielectric constant κ": {"bar": "missed, with an error in a change of 23%, against a bar of 15% and 40% for predicting no change", "least_change_taken_as_resolved": "27%"}, "mean bond length": {"bar": "missed, with an error in a change of 2.7% among films, against a bar of 2% and 22% for predicting no change", "least_change_taken_as_resolved": "4%"}, "mean coordination number": {"bar": "missed, with an error in a change of 13% (15% among films), against a bar of 10% and 69% for predicting no change", "least_change_taken_as_resolved": "17%"}}, "failed": {"refractive index": "an error in a change of 76%, against a bar of 3.5% and 18% for predicting no change"}}, "atoms_in_the_cell": {"C": 10, "H": 11, "N": 9, "Si": 77}, "density_g_per_cm3": 2.497, "youngs_modulus_gpa": 150.045, "mean_coordination": 3.896, "mean_bond_length_angstrom": 2.164, "formation_energy_ev_per_atom": 0.042, "pressure_gpa": 1.111, "bulk_modulus_gpa": 95.334, "shear_modulus_gpa": 60.615, "hse06_gap_between_levels_at_gamma_ev": 0.615, "failures": ["It gave no response to a field. Its ε∞ was very uneven or far too large, as a level in the gap can make it, and is left out."], "structure_from_the_learned_potential": {"cubic_cell_side_angstrom": 11.718, "positions_angstrom": {"C": [[3.276, 9.013, 1.888], [2.939, 1.914, 0.463], [2.858, 11.125, 5.486], [2.183, 10.834, 11.451], [1.118, 2.493, 3.031], [0.201, 9.445, 2.223], [5.724, 2.314, 1.864], [6.671, 1.47, 4.685], [6.26, 8.925, 1.985], [10.506, 6.576, 1.897]], "H": [[1.397, 4.204, 5.869], [0.38, 0.736, 1.161], [6.251, 9.692, 9.564], [10.447, 3.687, 3.215], [1.074, 10.296, 7.918], [7.283, 10.548, 4.605], [10.029, 11.171, 1.221], [0.22, 11.191, 6.19], [0.625, 1.49, 10.939], [9.706, 0.535, 11.085], [7.277, 4.677, 6.299]], "N": [[4.929, 11.01, 3.488], [7.983, 9.681, 0.183], [3.778, 1.797, 4.041], [7.313, 11.618, 2.225], [7.119, 1.171, 11.317], [4.959, 11.36, 0.795], [9.067, 9.493, 2.859], [4.567, 0.437, 10.011], [2.308, 11.599, 2.549]], "Si": [[9.741, 0.527, 8.176], [10.494, 8.939, 5.759], [2.444, 4.841, 5.009], [1.875, 10.181, 1.588], [7.772, 6.477, 11.337], [5.645, 4.727, 3.995], [2.5, 2.944, 8.48], [1.77, 0.786, 8.378], [5.614, 8.914, 6.663], [10.573, 3.472, 0.144], [9.486, 9.213, 11.142], [4.461, 11.002, 6.541], [10.349, 11.208, 10.221], [0.849, 0.104, 10.436], [6.302, 0.731, 1.075], [2.791, 3.158, 3.46], [4.64, 8.15, 10.766], [2.836, 9.598, 10.132], [6.19, 1.064, 9.837], [1.141, 8.98, 8.628], [6.56, 11.56, 3.813], [10.326, 11.226, 6.122], [4.519, 5.055, 5.985], [10.184, 2.889, 8.11], [9.622, 5.557, 0.617], [9.506, 6.262, 3.47], [4.823, 10.087, 1.98], [10.126, 0.608, 4.055], [5.726, 7.598, 3.188], [7.1, 9.614, 8.336], [0.687, 4.639, 10.782], [4.648, 5.796, 2.113], [5.15, 6.453, 9.253], [0.52, 5.827, 2.031], [8.273, 3.803, 9.279], [10.812, 8.02, 7.94], [2.362, 9.327, 5.218], [10.18, 3.146, 5.799], [7.407, 0.221, 8.019], [11.589, 3.625, 2.247], [1.18, 6.789, 0.01], [4.28, 7.027, 7.212], [6.698, 8.461, 0.212], [8.88, 8.385, 4.199], [6.038, 5.203, 0.408], [2.663, 3.296, 10.844], [7.139, 3.526, 1.425], [1.629, 1.271, 1.748], [10.426, 10.557, 2.518], [5.926, 1.14, 6.39], [3.463, 8.146, 3.567], [10.191, 5.473, 5.601], [2.053, 7.674, 6.934], [3.697, 0.293, 11.532], [4.049, 3.104, 1.429], [4.635, 3.051, 7.228], [7.602, 6.131, 8.937], [0.464, 4.227, 8.478], [7.936, 4.422, 3.392], [3.447, 0.101, 3.86], [0.152, 6.137, 7.117], [8.822, 8.166, 9.132], [1.657, 6.679, 3.839], [5.397, 2.423, 3.71], [11.121, 8.14, 0.992], [4.683, 4.484, 10.446], [8.414, 2.284, 4.443], [6.02, 3.215, 9.047], [0.233, 1.901, 4.609], [3.712, 11.282, 8.742], [0.472, 8.737, 4.067], [6.923, 7.72, 5.175], [7.985, 5.984, 6.491], [1.461, 0.481, 6.108], [7.768, 9.986, 1.868], [3.343, 7.402, 0.826], [8.286, 2.57, 11.372]]}}, "structure_relaxed_by_dft": {"cubic_cell_side_angstrom": 11.718, "positions_angstrom": {"C": [[3.287, 9.001, 1.855], [2.936, 1.945, 0.457], [2.863, 11.098, 5.516], [2.177, 10.841, 11.443], [1.143, 2.479, 3.057], [0.206, 9.441, 2.209], [5.713, 2.308, 1.902], [6.679, 1.456, 4.706], [6.262, 8.937, 1.979], [10.501, 6.573, 1.936]], "H": [[1.417, 4.23, 5.882], [0.391, 0.722, 1.162], [6.241, 9.669, 9.584], [10.505, 3.73, 3.267], [1.091, 10.335, 7.905], [7.297, 10.528, 4.629], [10.05, 11.175, 1.195], [0.198, 11.125, 6.218], [0.61, 1.513, 10.946], [9.702, 0.575, 11.087], [7.323, 4.673, 6.209]], "N": [[4.929, 10.998, 3.494], [7.99, 9.686, 0.175], [3.78, 1.765, 4.13], [7.318, 11.626, 2.238], [7.118, 1.19, 11.328], [4.964, 11.379, 0.796], [9.071, 9.489, 2.842], [4.576, 0.437, 10.012], [2.328, 11.592, 2.555]], "Si": [[9.726, 0.528, 8.166], [10.487, 8.95, 5.711], [2.464, 4.836, 4.997], [1.887, 10.176, 1.583], [7.73, 6.475, 11.405], [5.617, 4.698, 3.988], [2.496, 2.932, 8.451], [1.766, 0.774, 8.378], [5.624, 8.908, 6.655], [10.555, 3.497, 0.199], [9.486, 9.222, 11.118], [4.469, 10.99, 6.55], [10.335, 11.236, 10.222], [0.841, 0.125, 10.439], [6.303, 0.752, 1.098], [2.844, 3.133, 3.475], [4.655, 8.175, 10.727], [2.832, 9.6, 10.11], [6.193, 1.091, 9.842], [1.16, 8.991, 8.572], [6.564, 11.54, 3.828], [10.278, 11.228, 6.102], [4.538, 5.055, 5.987], [10.156, 2.885, 8.085], [9.443, 5.523, 0.804], [9.509, 6.266, 3.519], [4.826, 10.097, 1.964], [10.115, 0.609, 4.024], [5.727, 7.587, 3.168], [7.084, 9.621, 8.34], [0.669, 4.622, 10.77], [4.649, 5.787, 2.094], [5.193, 6.471, 9.247], [0.52, 5.821, 2.018], [8.241, 3.819, 9.256], [10.817, 8.037, 7.902], [2.36, 9.314, 5.196], [10.211, 3.135, 5.774], [7.394, 0.218, 8.025], [11.623, 3.621, 2.278], [1.185, 6.782, 11.714], [4.309, 7.024, 7.217], [6.688, 8.476, 0.211], [8.844, 8.395, 4.192], [6.012, 5.145, 0.389], [2.652, 3.292, 10.815], [7.13, 3.519, 1.445], [1.649, 1.27, 1.748], [10.427, 10.556, 2.498], [5.914, 1.134, 6.402], [3.484, 8.166, 3.562], [10.211, 5.464, 5.598], [2.076, 7.645, 6.904], [3.699, 0.318, 11.541], [4.069, 3.191, 1.441], [4.618, 3.039, 7.223], [7.63, 6.158, 8.955], [0.464, 4.204, 8.473], [7.924, 4.439, 3.4], [3.45, 0.085, 3.882], [0.162, 6.13, 7.112], [8.824, 8.196, 9.088], [1.684, 6.676, 3.813], [5.389, 2.396, 3.732], [11.104, 8.122, 0.985], [4.647, 4.511, 10.429], [8.408, 2.282, 4.448], [5.981, 3.226, 9.048], [0.246, 1.857, 4.62], [3.718, 11.291, 8.746], [0.476, 8.735, 4.042], [6.907, 7.703, 5.163], [8.007, 5.985, 6.493], [1.442, 0.432, 6.134], [7.765, 9.997, 1.857], [3.376, 7.396, 0.775], [8.273, 2.604, 11.386]]}}, "run_times": ["melt and quenches on learned NEPs in LAMMPS, and an anneal on PET-MAD-S 1.6, 6 runs (104 to 107 atoms): 4,168 to 5,359 s each on 4 vCPUs (AMD EPYC).", "r²SCAN+rVV10 relaxation in VASP, 6 runs (104 to 107 atoms): 588 to 1,382 s each on 16 vCPUs (AMD EPYC).", "r²SCAN response to a field in VASP, 4 runs (104 to 107 atoms): 1,885 to 2,429 s each on 16 vCPUs (AMD EPYC).", "r²SCAN+rVV10 force constants in VASP, 4 runs (104 to 107 atoms): 520 to 1,274 s each on 16 vCPUs (AMD EPYC, Intel Xeon).", "r²SCAN+rVV10 elastic constants in VASP, 6 runs (104 to 107 atoms): 613 to 1,808 s each on 16 vCPUs (AMD EPYC, Intel Xeon).", "HSE06 levels in VASP, 4 runs (104 to 107 atoms): 122 to 360 s each on 16 vCPUs (AMD EPYC, Intel Xeon).", "r²SCAN optical spectrum in VASP, 4 runs (104 to 107 atoms): 523 to 762 s each on 16 vCPUs (AMD EPYC)."]}